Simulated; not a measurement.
{"formula": "LaCrGa5", "space_group": "P4/mmm", "property": "Bader charges", "method": {"name": "r²SCAN, with Bader's analysis of the density", "program": "our DFT code", "known_error": "In our tests on over 100 crystals, our DFT code's and VASP's mean charges of an element differed by 0.01 e in the median, and by about 0.3 e at most, in perchlorates, where our DFT code's match a calculation with all the electrons."}, "notes": ["Sites are numbered by element in the order of the structure's list, and are given only where an element's atoms differ by 0.05 e or more.", "A Bader charge is not an oxidation state: in a salt it's usually smaller, and in an alloy it also counts how the atoms share the space.", "Our own script averages the atoms' charges, and gives any maximum of the density on a bond between two like atoms of a non-metal or metalloid to those atoms.", "Electrons between the atoms, as in an electride, count as an atom's unless the density has a maximum there.", "The remaining notes are on the crystal's structure and ground state.", "r²SCAN puts the magnetic metals Cr, Fe and Co too low in energy beside many of their compounds, so one that has been made can seem unstable, most of all where that element is among its competing phases.", "r²SCAN can give a metal moments that are too large, or that the real one lacks, and can choose the wrong order."], "caution": "The crystal's structure or ground state is in some doubt; see the notes after the results.", "values": {"mean_charges_e": {"La": 1.28, "Cr": 0.41, "Ga": -0.34}, "charges_of_unlike_sites_e": {"Ga1": -0.41, "Ga2": -0.32}, "mean_basin_volumes_Å3": {"La": 21.2, "Cr": 13.5, "Ga": 21.2}}, "structure": {"cell": {"a": 4.455, "c": 7.091}, "sites": [["La", "1a", 0, 0, 0], ["Cr", "1b", 0, 0, 0.5], ["Ga", "1c", 0.5, 0.5, 0], ["Ga", "4i", 0, 0.5, 0.3114]], "relaxed_in": "r²SCAN", "starting_structure": "a guess, made by putting other elements into a known structure and scaling its cell"}, "ground_state": {"method": "r²SCAN", "program": "our DFT code", "energy_above_hull_meV_per_atom": 132, "magnetic_order": "antiferromagnetic", "kind_of_order_is_decided_in_this_method": false}, "notes_on_the_results": {"notes": ["The remaining notes are on the crystal's structure and ground state.", "The magnetic order is undecided, since the lowest states are too close to rank with confidence."]}, "run_times": {"this_property": ["Our DFT code, r²SCAN single point with Bader charges (14 atoms, 324 k-points, spin-polarised): 25 s on 16 vCPUs (AMD EPYC)."]}}